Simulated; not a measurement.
{"formula": "Sc2AlCrO6", "space_group": "R3", "property": "magnetic ground state among collinear orders", "method": {"name": "r²SCAN+U (U = 1 eV on Cr)", "program": "dft", "known_error": "On oxides and halides with a U in our tests, it told rightly whether a magnet has a net moment or is an antiferromagnet in 158 of 184, missed measured ordered moments by 0.3 μB on average, and gave an order to 10 of 11 that really have none. Its competing phases and elements may have used one too. Put on one zero, their energies agreed within 0.13 meV per atom in nine of ten, but about one magnetic run in fifty ended in another state."}, "notes": ["The moments are spins alone, and a site's is that within a sphere whose radius is about 0.4 of its atom's shortest bond.", "In our tests on oxides, the gap in r²SCAN with a U missed measured ones by 0.5 eV on average, and was about as often too wide as too narrow."], "caution": "Some of these results are doubtful; see the notes after them.", "structure": {"cell": {"a": 5.119, "c": 13.447}, "sites": [["Sc", "3a", 0, 0, 0], ["Sc", "3a", 0, 0, 0.4986], ["Al", "3a", 0, 0, 0.2126], ["Cr", "3a", 0, 0, 0.7104], ["O", "9b", 0.0508, 0.3423, 0.281], ["O", "9b", 0.0583, 0.6999, 0.7842]], "relaxed_in": "r²SCAN+U (U = 1 eV on Cr)", "starting_structure": "a calculated one from the Alexandria database"}, "values": {"magnetic_order": "antiferromagnetic", "kind_of_order_is_decided_in_this_method": true, "net_moment_μB_per_formula_unit": 0.0, "site_moments_μB": {"Cr": [2.4, -2.4]}, "list_of_orders": [{"order": "the ground state's order (spins opposed in none of the Cr–Cr pairs at 5.12 Å and all at 5.37 Å)", "energy_meV_per_magnetic_atom": -0.5}, {"order": "spins opposed in 2/3 of the Cr–Cr pairs at 5.12 Å and 2/3 at 5.37 Å", "energy_meV_per_magnetic_atom": -0.3}, {"order": "spins opposed in 2/3 of the Cr–Cr pairs at 5.12 Å and 1/3 at 5.37 Å", "energy_meV_per_magnetic_atom": -0.2}, {"order": "parallel spins", "energy_meV_per_magnetic_atom": 0}]}, "ground_state": {"method": "r²SCAN+U", "program": "dft", "energy_above_hull_meV_per_atom": 52}, "notes_on_the_results": {"notes": ["By their coarse meshes of k-points, the list's energies can be several meV off.", "The lowest orders that were compared lie within 1 meV per magnetic atom of each other, so in this method the crystal would order only below about 10 K, if at all, unless other pairs of spins couple more strongly.", "Spins are parallel out to 5.12 Å, and opposed in all of the Cr–Cr pairs at 5.37 Å and in all at 7.42 Å. The spins form alternating (001) layers, 4.5 Å apart.", "This is the lowest state found from five collinear starts. The list's distances and energies, per Cr, are from rougher runs with fewer k-points, on the structure relaxed from parallel spins. With the full k-points, and relaxed only where that promised a gain, this state lies 0.5 meV per Cr below parallel spins. Relaxing this order promised next to no gain, so its structure is the one to which the parallel start relaxed. The list leaves out the state without moments, which lies at +3220."]}}